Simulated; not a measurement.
{"formula": "C11H16Cl4", "space_group": "P2_1", "property": "band gap", "method": {"name": "HSE06, without phonons or spin–orbit coupling, but for the values that name the coupling", "program": "dft", "known_error": "In our tests on crystals of molecules or rare-gas atoms, HSE06's gap was 2 to 4.6 eV narrower than our G₀W₀'s and 3.8 narrower than one measured band gap, though 0.3 above one edge of absorption."}, "notes": ["HSE06's band edges were sought on its k-mesh, at points where the ground state's bands lie at or near their edges, and where its own levels pointed to a narrower gap. So a place that symmetry doesn't fix is usually taken from those bands, and is only rough.", "Coordinates of k are in the reciprocal axes of the conventional cell."], "values": {"band_gap_eV": 4.78, "gap_type": "indirect, but nearly direct", "valence_top_at": "Γ", "conduction_bottom_at": "zone-boundary point k = (0.5, 0, −0.5)", "least_direct_gap_eV": 4.79, "least_direct_gap_at": "near k = (0.22, 0, 0.25)", "band_gap_with_spin_orbit_eV": 4.78}, "structure": {"cell": {"a": 6.524, "b": 9.999, "c": 9.733, "beta": 95.9}, "sites": [["C", "2a", 0.0317, 0.0002, 0.481], ["C", "2a", 0.0863, 0, 0.3347], ["C", "2a", 0.0774, 0.8708, 0.2557], ["C", "2a", 0.1536, 0.1117, 0.2792], ["C", "2a", 0.198, 0.5013, 0.501], ["C", "2a", 0.2001, 0.9922, 0.0533], ["C", "2a", 0.2241, 0.1216, 0.1385], ["C", "2a", 0.2292, 0.8695, 0.1468], ["C", "2a", 0.3067, 0.1173, 0.8458], ["C", "2a", 0.3008, 0.8678, 0.8426], ["C", "2a", 0.3343, 0.9914, 0.9325], ["H", "2a", 0.079, 0.3544, 0.7938], ["H", "2a", 0.0416, 0.989, 0.0021], ["H", "2a", 0.0955, 0.9118, 0.5365], ["H", "2a", 0.0957, 0.0889, 0.5355], ["H", "2a", 0.1443, 0.1251, 0.8056], ["H", "2a", 0.1389, 0.8639, 0.8003], ["H", "2a", 0.1098, 0.7871, 0.3273], ["H", "2a", 0.1646, 0.203, 0.3401], ["H", "2a", 0.1425, 0.2042, 0.0825], ["H", "2a", 0.2093, 0.7773, 0.0867], ["H", "2a", 0.3498, 0.2073, 0.9048], ["H", "2a", 0.3372, 0.7755, 0.8991], ["H", "2a", 0.3989, 0.112, 0.7586], ["H", "2a", 0.3957, 0.8733, 0.7568], ["H", "2a", 0.3867, 0.1518, 0.1504], ["H", "2a", 0.3866, 0.8695, 0.1976], ["Cl", "2a", 0.2306, 0.5024, 0.3193], ["Cl", "2a", 0.3204, 0.6458, 0.5778], ["Cl", "2a", 0.3277, 0.3566, 0.5739], ["Cl", "2a", 0.3887, 0.4885, -0.0048]], "relaxed_in": "r²SCAN+rVV10", "starting_structure": "a measured one from the Crystallography Open Database"}, "ground_state": {"method": "r²SCAN+rVV10", "program": "dft", "energy_above_hull_meV_per_atom": 109, "band_gap_eV": 3.7, "magnetic_order": "none"}, "notes_on_the_results": {"notes": ["Spin–orbit coupling doesn't change the gap in r²SCAN on this structure, and so is taken not to change HSE06's.", "The remaining notes are on the crystal's structure and ground state.", "Its volume ends 9% smaller and its cell's c ends 9% shorter than in the measured structure from which it began. The calculation leaves out thermal and zero-point expansion."]}, "run_times": {"this_property": ["HSE06 single point with band energies (62 atoms, 12 k-points, bands at 7 k-points): 80 s on 16 vCPUs (Intel Xeon).", "r²SCAN single point, 2 runs (62 atoms): 10 s (16 k-points) and 36 s (60 k-points) on 16 vCPUs (Intel Xeon).", "r²SCAN single point with band energies, 2 runs (62 atoms, 16 k-points): 35 s (bands at 32 k-points) and 41 s (bands at 69 k-points) on 16 vCPUs (Intel Xeon).", "r²SCAN+SOC single point with band energies (62 atoms, 16 k-points, with a search for the band edges over many further k-points): 2.7 min on 16 vCPUs (Intel Xeon).", "Together these used 98 vCPU-minutes.", "Of these, the runs added for a study of the band edges with spin–orbit coupling (methods run: r²SCAN, r²SCAN+SOC) used 76 vCPU-minutes.", "A calculation may also rest on runs that weren't added for it."]}}